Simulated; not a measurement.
{"formula": "Sr2ZnBiN", "space_group": "P2_1/m", "property": "refractive index and optical absorption", "method": {"name": "r²SCAN with spin–orbit coupling, by independent particles, with the shift that would give HSE06's gap without the coupling, and without excitons, local fields or phonons", "program": "dft", "known_error": "In our tests it missed 15 measured gaps of compounds of Tl, Pb or Bi by 0.4 eV on average, mostly too low, and eight refractive indices were 4% too high."}, "notes": ["Each transition is smeared by 0.1 eV, which limits how well an onset is placed.", "The remaining notes are on the crystal's structure and ground state.", "Without spin–orbit coupling, the gap in r²SCAN+rVV10 of a compound of Pb, Bi or Po can be far wider than the real one, as it is in PbTe and Bi₂Te₃.", "With spin–orbit coupling a gap in r²SCAN+rVV10 is usually too narrow, so it needn't be nearer the real one than the gap without."], "values": {"refractive_index_at_long_wavelengths": 3.13, "electronic_permittivity": 9.78, "refractive_index_at_589_nm": 3.93, "refractive_index_at_589_nm_by_polarisation": {"along c": 3.62, "along b": 4.12, "perpendicular to the bc plane": 4.09}, "birefringence_at_long_wavelengths": 0.732, "birefringence_at_589_nm": 0.499, "abbe_number": null, "onset_of_direct_absorption_at_1_per_μm_eV": 0.88, "onset_above_band_gap_eV": 0.26, "onset_of_direct_absorption_at_10_per_μm_eV": 1.87, "direct_absorption_at_589_nm_per_μm": 21, "efficiency_of_an_ideal_solar_cell_0.5_μm_thick_by_direct_absorption_percent": 16.3}, "structure": {"cell": {"a": 7.15, "b": 4.231, "c": 8.881, "beta": 108.7}, "sites": [["Sr", "2e", 0.1925, 0.25, 0.3654], ["Sr", "2e", 0.1936, 0.25, 0.969], ["Zn", "2e", 0.555, 0.25, 0.7622], ["Bi", "2e", 0.686, 0.25, 0.303], ["N", "2e", 0.834, 0.25, 0.8332]], "relaxed_in": "r²SCAN+rVV10", "starting_structure": "a guess, made by putting other elements into another crystal's structure, and relaxing or resizing it with learned potentials"}, "ground_state": {"method": "r²SCAN+rVV10", "program": "dft", "energy_above_hull_meV_per_atom": 0, "magnetic_order": "none"}, "notes_on_the_results": {"notes": ["Every transition is moved up by 0.11 eV, which without the coupling would make the least direct gap 0.73 eV, as in HSE06. The coupling narrows r²SCAN's least direct gap by 0.08 eV, to 0.54 eV, which the shift makes 0.65 eV. It narrows r²SCAN's band gap by 0.11 eV, and the same change turns the 0.73 eV in HSE06 into 0.62 eV.", "Some polarisation reaches 1 per μm at 0.65 eV, and at 1.61 eV all of them do, a spread of 0.95 eV. The first polarisation lies along b and the last at 24° from c, 90° apart. In between, the strongest absorption falls back to 0.77 per μm, at 0.78 eV.", "Up to 8 eV, the mean ε₂, smoothed, has a peak of 11 at 2.9 eV.", "Light of 589 nm lies above the direct gap, so the index there is the real part of a complex one, which we haven't tested and which can change fast with the wavelength. The mean index doesn't rise from 656 nm to 486, where it is 3.82 and 3.39, so it has no Abbe number.", "Sunlight (AM1.5G) offers 61.5 mA/cm² above the band gap of 0.62 eV, of which a film 500 nm thick on a mirror, with no reflection at its front, absorbs 51.3. With only the radiative loss of a perfect absorber with that gap, a film's efficiency would be 16.3%.", "Without the coupling, by the same functional and shift, absorption would reach 1 per μm at 0.92 eV, which is 0.19 eV above its band gap of 0.73 eV; the spread between polarisations would be 1.44 eV; at 589 nm the absorption would be 10 per μm and the index 3.75; a film's efficiency would be 20.4%.", "The onsets share the error of HSE06's gap. In our tests on 27 semiconductors to which it gave under 1 eV, HSE06 missed the measured gap by 0.2 eV on average."]}, "run_times": {"this_property": ["r²SCAN single point, 2 runs (10 atoms): 9 s (36 k-points) and 17 s (144 k-points) on 4 vCPUs (AMD EPYC).", "r²SCAN single point with band energies (10 atoms, 96 k-points, bands at 155 k-points): 8 s on 16 vCPUs (AMD EPYC).", "r²SCAN single point with band energies (10 atoms, 96 k-points, bands at 15 k-points): 15 s on 4 vCPUs (AMD EPYC).", "HSE06 single point with band energies (10 atoms, 60 k-points, bands at 5 k-points): 18 s on 16 vCPUs (AMD EPYC).", "r²SCAN+SOC single point with band energies (10 atoms, 60 k-points, with a search for the band edges over many further k-points): 14 s on 16 vCPUs (AMD EPYC).", "r²SCAN+SOC ground state and band symmetries (10 atoms, 96 k-points): 63 s on 16 vCPUs (AMD EPYC).", "r²SCAN+SOC single point with independent-particle optics (10 atoms, 180 k-points, 1,440-point k-mesh for the optics, 134 empty bands): 19 min on 32 vCPUs (AMD EPYC).", "r²SCAN single point with independent-particle optics (10 atoms, 180 k-points, 1,440-point k-mesh for the optics, 67 empty bands): 2.3 min on 16 vCPUs (AMD EPYC).", "r²SCAN single point with independent-particle optics (10 atoms, 120 k-points, 67 empty bands): 27 min on 4 vCPUs (AMD EPYC).", "Together these used 13 vCPU-hours."]}}